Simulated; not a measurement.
{"series": "Al(CH3)ClF*, on the clean faces of conductors", "what_changes": "the face", "about": "These values are gathered from the members' own records, and the series may have further members that aren't given here. A pair of members is compared in the methods that have both. The methods disagree on it if two put it in opposite orders, each by more than any stated margin, and it's otherwise too close to tell if one is within that margin. Signs are counted likewise. A percentage is null where the mean size is within the margin. Agreement between methods doesn't show that they're right.", "quantities": [{"quantity": "the energy of Al(CH3)ClF(g) → Al(CH3)ClF*, in eV", "methods_and_checks": ["Plane-wave PAW DFT. rev-vdW-DF2 made the structures and vibrations, from starts that learned potentials proposed, and r²SCAN+rVV10, optB88-vdW and RPBE are single points on those structures. optB88-vdW is close kin to rev-vdW-DF2, so their agreement shows little, and RPBE has no dispersion, so it binds large fragments too weakly. A star marks what is adsorbed. Each fragment is alone in its cell on a clean face, where a film that grows is crowded and rough. Energies are electronic, with no zero-point energy unless they say so. Against 9 binding energies of H, O and small molecules on Ru, Rh and Ir, derived from measurements, the mean absolute error was 0.33 eV (29% of the mean size) in rev-vdW-DF2, 0.49 (43%) in r²SCAN+rVV10, 0.33 (29%) in optB88-vdW and 0.29 (25%) in RPBE. In rev-vdW-DF2, all of them were too strong. RPBE's error is mostly that of NH₃ and two alkanes, which it binds too weakly or not at all. In rev-vdW-DF2, 7 differences between them of over 0.2 eV (0.61 on average) were 25% off, and 100% had the right sign. So rev-vdW-DF2 missed our pass mark (0.2 eV and 25%, with differences under 50% off and 85% right in sign). Trends between faces are barely tested. No measured case had a halogen, a precursor or a large ligand, or was on Mo or a compound. In all 26 whole reactions that were checked against tabulated enthalpies (of metal halides, carbonyls and RuO₄), all four methods put the way from the gaseous precursor to the film too far uphill, by a mean 1.6 to 1.9 eV a molecule (47% to 57% of the mean size). Their spread doesn't show this error, and how it's shared among the steps is unknown."], "members": [{"member": "Al₃Ta(110)", "rev-vdW-DF2": -2.05, "r²SCAN+rVV10": -2.26, "optB88-vdW": -2.05, "RPBE": -1.29}, {"member": "Al₃Ti(110)", "rev-vdW-DF2": -1.8, "r²SCAN+rVV10": -1.99, "optB88-vdW": -1.81, "RPBE": -1.06}, {"member": "D0₂₃-ZrAl₃(110)", "rev-vdW-DF2": -1.99, "r²SCAN+rVV10": -2.18, "optB88-vdW": -1.99, "RPBE": -1.26}, {"member": "IrAl(110)", "rev-vdW-DF2": -2.07, "r²SCAN+rVV10": -2.35, "optB88-vdW": -2.09, "RPBE": -1.15}, {"member": "RhAl(110)", "note": "In DFT 1 of its 5 starts didn't stay whole, and the lowest of those became Al(CH3)F* + Cl*, so this minimum may be a high and short-lived one, whose energy is no guide to how strongly the face binds it.", "rev-vdW-DF2": -1.89, "r²SCAN+rVV10": -2.15, "optB88-vdW": -1.92, "RPBE": -0.99}, {"member": "RuAl(100)", "rev-vdW-DF2": -2.32, "r²SCAN+rVV10": -2.54, "optB88-vdW": -2.38, "RPBE": -1.56}, {"member": "RuAl(110)", "rev-vdW-DF2": -1.95, "r²SCAN+rVV10": -2.2, "optB88-vdW": -1.96, "RPBE": -1.0}, {"member": "γ-TiAl(110)", "rev-vdW-DF2": -1.81, "r²SCAN+rVV10": -2.02, "optB88-vdW": -1.82, "RPBE": -1.12}], "agreement": {"margin": 0.05, "all methods but RPBE": {"on_each_member's_sign": {"agree": 8, "disagree": 0}, "on_each_pair's_order": {"agree": 23, "disagree": 0, "too_close_to_tell": 5}}, "all methods": {"on_each_member's_sign": {"agree": 8, "disagree": 0}, "on_each_pair's_order": {"agree": 16, "disagree": 6, "too_close_to_tell": 6}}, "r²SCAN+rVV10 against rev-vdW-DF2": {"on_each_member's_sign": {"agree": 8, "disagree": 0}, "on_each_pair's_order": {"agree": 23, "disagree": 0, "too_close_to_tell": 5}, "mean_difference": -0.226, "mean_absolute_difference_as_percent_of_the_mean_size": 11.4, "mean_absolute_difference_in_changes_between_members_as_percent_of_their_mean_size": 20.3}, "optB88-vdW against rev-vdW-DF2": {"on_each_member's_sign": {"agree": 8, "disagree": 0}, "on_each_pair's_order": {"agree": 24, "disagree": 0, "too_close_to_tell": 4}, "mean_difference": -0.0175, "mean_absolute_difference_as_percent_of_the_mean_size": 0.9, "mean_absolute_difference_in_changes_between_members_as_percent_of_their_mean_size": 11.0}, "RPBE against rev-vdW-DF2": {"on_each_member's_sign": {"agree": 8, "disagree": 0}, "on_each_pair's_order": {"agree": 17, "disagree": 5, "too_close_to_tell": 6}, "mean_difference": 0.806, "mean_absolute_difference_as_percent_of_the_mean_size": 40.6, "mean_absolute_difference_in_changes_between_members_as_percent_of_their_mean_size": 59.5}}}]}